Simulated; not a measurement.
{"material": "WS₂ on WSi₂N₄", "family": "stacked monolayers of unlike semiconductors", "design": {"first": "WSi2N4", "second": "WS2"}, "what": "The band offsets of one monolayer on another. The barrier for an electron is the second sheet's conduction edge less the first's, and for a hole the first's valence edge less the second's. Where a sheet's two faces are of different elements, the one named last faces the other sheet. A polar sheet's free structure may be given either way up. No sheet's stability was tested. Structures are Cartesian, in Å.", "method": "Each free sheet is relaxed in r²SCAN+rVV10 within its structure type, after a rough relaxation in PBEsol. Its band edges against the vacuum are HSE06's, with r²SCAN's shift by spin–orbit coupling. A slightly strained common cell, relaxed in r²SCAN+rVV10, adds the dipole that joining makes. It stands for a twisted or incommensurate stack, on which the spacing and binding depend. The sheets' mixing of states and screening of each other are left out, as are excitons, and an alloy is one ordered cell. All is in VASP, without spin polarisation.", "check_against_measurements": {"summary": "No barrier for electrons was scored against a measurement in this family. Five between dichalcogenides of Mo, W or Pt were missed by 0.07 eV on average (Baranowski 2017, Li 2021, Catanzaro 2023, Zhao 2024, Zhang 2025). The one that was found for another sheet, from MoS₂ into BN, is converted from two measurements for holes that disagree (Xing 2020, Huberich 2026), and the calculation is 1.3 eV under their mean. The barrier for holes failed its check, mostly through doubtful measurements that it missed by up to 2.8 eV, as from WSe₂ into SnS₂ (Zribi 2019). It was 0.4 to 0.5 eV too small into BN from three dichalcogenides (Ulstrup 2019, Sushko 2020, Magorrian 2022), and 0.4 too large from MoSe₂ into PbI₂ (Xiao 2020). From WS₂ into GaS it is 0.97 eV, against 0.58 for stoichiometric GaS and 0.92 for a sulphur-poor film (Lu 2021). The least change below is a guess from those misses. No binding energy was checked.", "properties": {"barrier for electrons": {"bar": "unchecked", "least_change_taken_as_resolved": "0.6 eV"}}, "failed": {"barrier for holes": "an error in a change of 1.12 eV, against a bar of 0.35 and 1.07 for predicting no change, mostly through three doubtful measurements among nine"}}, "caution": "Some of these results are doubtful; see the notes after them.", "first": {"name": "WSi2N4", "formula": "WSi2N4", "structure_type": "seven planes, like MoSi₂N₄", "edges_against_the_facing_vacuum_eV": {"r2SCAN": {"valence": -5.199, "conduction": -2.913}, "HSE06": {"valence": -5.583, "conduction": -2.824}, "HSE06_with_spin_orbit_shift": {"valence": -5.598, "conduction": -2.868}}, "edges_in_this_cell's_zone": ["Γ", "K"], "gap_eV": 2.73, "least_direct_gap_eV": 2.76, "vacuum_rise_from_far_to_facing_side_eV": 0.0, "before_relaxing": {"symbols": ["N", "Si", "N", "W", "N", "Si", "N"], "cell": [[2.9484, 0.0, 0.0], [-1.4742, 2.553389, 0.0], [0.0, 0.0, 21.318539]], "positions": [[1.4742, 0.85113, 7.0], [0.0, 1.70226, 7.643982], [0.0, 1.70226, 9.463982], [0.0, 0.0, 10.659269], [0.0, 1.70226, 11.854557], [0.0, 1.70226, 13.674557], [1.4742, 0.85113, 14.318539]]}, "relaxed": {"symbols": ["N", "Si", "N", "W", "N", "Si", "N"], "cell": [[2.895136, 0.0, 0.0], [-1.447568, 2.507261, 0.0], [0.0, 0.0, 20.969224]], "positions": [[1.447568, 0.835754, 7.0], [0.0, 1.671507, 7.492922], [0.0, 1.671507, 9.227917], [0.0, -0.0, 10.484612], [0.0, 1.671507, 11.741307], [0.0, 1.671507, 13.476302], [1.447568, 0.835754, 13.969224]]}}, "second": {"name": "WS2", "formula": "WS2", "structure_type": "trigonal prisms, like MoS₂", "edges_against_the_facing_vacuum_eV": {"r2SCAN": {"valence": -5.894, "conduction": -3.929}, "HSE06": {"valence": -6.093, "conduction": -3.777}, "HSE06_with_spin_orbit_shift": {"valence": -5.878, "conduction": -3.834}}, "edges_in_this_cell's_zone": ["K", "K"], "gap_eV": 2.044, "least_direct_gap_eV": 2.044, "vacuum_rise_from_far_to_facing_side_eV": -0.0, "before_relaxing": {"symbols": ["S", "W", "S"], "cell": [[3.1702, 0.0, 0.0], [-1.5851, 2.745474, 0.0], [0.0, 0.0, 17.166287]], "positions": [[0.0, 1.830316, 7.0], [0.0, 0.0, 8.583144], [0.0, 1.830316, 10.166287]]}, "relaxed": {"symbols": ["S", "W", "S"], "cell": [[3.173337, 0.0, 0.0], [-1.586668, 2.74819, 0.0], [0.0, 0.0, 17.126216]], "positions": [[-0.0, 1.832127, 7.0], [-0.0, 0.0, 8.563108], [-0.0, 1.832127, 10.126216]]}}, "alignment": "type II, with electrons in WS₂ and holes in WSi₂N₄, 1.88 eV apart", "barriers_from_first_into_second_eV": {"electron": -0.849, "hole": 0.163}, "stack": {"principal_strains": [[-0.025, -0.025], [0.0271, 0.0271]], "spacing_A": 3.349, "rigid_binding_meV_per_A2": 19.73, "rise_of_second_sheet_by_the_dipole_eV": 0.117, "before_relaxing": {"symbols": ["N", "Si", "N", "W", "N", "Si", "N", "N", "Si", "N", "W", "N", "Si", "N", "N", "Si", "N", "W", "N", "Si", "N", "N", "Si", "N", "W", "N", "Si", "N", "S", "W", "S", "S", "W", "S", "S", "W", "S"], "cell": [[5.645239, 0.0, 0.0], [-2.822619, 4.88892, 0.0], [0.0, 0.0, 27.29044]], "positions": [[1.41131, 0.81482, 7.0], [0.0, 1.62964, 7.492922], [0.0, 1.62964, 9.227917], [0.0, 0.0, 10.484612], [0.0, 1.62964, 11.741307], [0.0, 1.62964, 13.476302], [1.41131, 0.81482, 13.969224], [0.0, 3.25928, 7.0], [-1.411309, 4.0741, 7.492922], [-1.411309, 4.0741, 9.227917], [-1.411309, 2.44446, 10.484612], [-1.411309, 4.0741, 11.741307], [-1.411309, 4.0741, 13.476302], [0.0, 3.25928, 13.969224], [4.233929, 0.81482, 7.0], [2.82262, 1.62964, 7.492922], [2.82262, 1.62964, 9.227917], [2.822619, 0.0, 10.484612], [2.82262, 1.62964, 11.741307], [2.82262, 1.62964, 13.476302], [4.233929, 0.81482, 13.969224], [2.82262, 3.25928, 7.0], [1.41131, 4.0741, 7.492922], [1.41131, 4.0741, 9.227917], [1.41131, 2.44446, 10.484612], [1.41131, 4.0741, 11.741307], [1.41131, 4.0741, 13.476302], [2.82262, 3.25928, 13.969224], [1.250874, 1.79964, 20.29044], [0.31, 3.42928, 18.727332], [1.250874, 1.79964, 17.164224], [4.073493, 0.17, 20.29044], [3.13262, 1.79964, 18.727332], [4.073493, 0.17, 17.164224], [-1.571745, 3.42928, 20.29044], [0.31, 0.17, 18.727332], [-1.571745, 3.42928, 17.164224]]}, "relaxed": {"symbols": ["N", "Si", "N", "W", "N", "Si", "N", "N", "Si", "N", "W", "N", "Si", "N", "N", "Si", "N", "W", "N", "Si", "N", "N", "Si", "N", "W", "N", "Si", "N", "S", "W", "S", "S", "W", "S", "S", "W", "S"], "cell": [[5.645239, 0.0, 0.0], [-2.822619, 4.88892, 0.0], [0.0, 0.0, 27.480611]], "positions": [[1.411255, 0.814826, 7.000086], [-5.4e-05, 1.629644, 7.52317], [-3.1e-05, 1.629534, 9.251544], [0.000111, -0.000133, 10.530185], [0.00079, 1.630318, 11.808049], [0.001917, 1.630259, 13.537477], [1.411649, 0.812915, 14.058454], [-5.5e-05, 3.259288, 7.000145], [-1.411388, 4.074109, 7.523151], [-1.411451, 4.074072, 9.251671], [-1.411302, 2.44444, 10.529745], [-1.411396, 4.072987, 11.809385], [-1.411531, 4.072131, 13.539658], [0.00086, 3.259109, 14.062412], [4.233878, 0.814839, 7.000084], [2.822558, 1.629667, 7.523126], [2.822572, 1.62958, 9.251429], [2.822291, -0.000208, 10.530044], [2.821956, 1.630076, 11.807817], [2.821445, 1.629759, 13.536942], [4.234311, 0.817131, 14.054996], [2.822554, 3.259293, 7.0], [1.411265, 4.074107, 7.523155], [1.411269, 4.074368, 9.251575], [1.411231, 2.444704, 10.529372], [1.410986, 4.07403, 11.808566], [1.410723, 4.075381, 13.538096], [2.820668, 3.258692, 14.060789], [1.252868, 1.798509, 20.480356], [0.309488, 3.429034, 18.94716], [1.248524, 1.803857, 17.408234], [4.074749, 0.170952, 20.480611], [3.132666, 1.799996, 18.942375], [4.071555, 0.165247, 17.410367], [-1.572252, 3.429068, 20.480231], [0.310484, 0.170119, 18.943141], [-1.568479, 3.430301, 17.407056]]}}, "notes_on_the_results": {"warnings": ["One barrier is too near zero for this method to settle the type of alignment."]}, "run_times": ["r²SCAN+rVV10 relaxation of a free sheet in VASP, on 11×11 k-points (7 atoms): 219 s on 16 vCPUs (AMD EPYC).", "r²SCAN and HSE06 bands of a free sheet in VASP, on 18×18 k-points, 2 runs (3 to 7 atoms): 328 to 476 s each on 16 vCPUs (AMD EPYC, Intel Xeon).", "r²SCAN bands of a free sheet with spin–orbit coupling in VASP, on 36×36 k-points, 2 runs (3 to 7 atoms): 400 to 925 s each on 16 vCPUs (AMD EPYC).", "r²SCAN+rVV10 relaxation of a free sheet in VASP, on 10×10 k-points (3 atoms): 177 s on 16 vCPUs (AMD EPYC).", "r²SCAN+rVV10 search for the stack's spacing in VASP, on 4×4 k-points (37 atoms): 593 s on 16 vCPUs (AMD EPYC).", "r²SCAN+rVV10 relaxation of the stack in VASP, on 4×4 k-points (37 atoms): 990 s on 16 vCPUs (AMD EPYC).", "r²SCAN+rVV10 energy and dipole of the stack in VASP, on 4×4 k-points (37 atoms): 423 s on 16 vCPUs (Intel Xeon).", "r²SCAN+rVV10 energy and dipole of the stack's lower sheet in VASP, on 4×4 k-points (28 atoms): 266 s on 16 vCPUs (Intel Xeon).", "r²SCAN+rVV10 energy and dipole of the stack's upper sheet in VASP, on 4×4 k-points (9 atoms): 133 s on 16 vCPUs (AMD EPYC)."]}